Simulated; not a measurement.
{"formula": "MgIrPdSn", "space_group": "F-43m", "property": "surface energy and work function", "of": {"face": "(1 1 1)", "terminations": ["Pd, with Sn at 0.92 Å beneath it as cut", "Mg, with Ir at 0.92 Å beneath it as cut"]}, "method": {"name": "r²SCAN on a slab", "program": "dft", "known_error": "In our r²SCAN tests, work functions were 0.2 eV too low on average and up to 0.7 (37 faces of 16 crystals), and five elements' mean surface energies within 21% of measurement; compounds' are untested."}, "notes": ["The surface stress is rough: in our test on one face of a metal, it went from 0.8 to 1.9 N/m with the mesh and the thickness.", "The cut breaks 17.0 Ir–Pd (3.19 Å), 17.0 Mg–Pd (2.76 Å), 17.0 Mg–Sn (3.19 Å), 5.7 Ir–Sn (2.76 Å), 5.7 Mg–Ir (2.76 Å) and 5.7 Pd–Sn (2.76 Å) bonds per nm², for the two new faces together.", "The slab's two sides differ, so its energy and stress are their means, and any pair of numbers is in the order of the terminations.", "The slab is bare and stoichiometric. A learned potential (PET-OMat) chose its cut and starting positions, from which r²SCAN relaxed it, with its middle held. A reconstruction may have been missed, and no other thickness was tried.", "The values leave out spin–orbit coupling."], "structure": {"cell": {"a": 6.378}, "sites": [["Mg", "4a", 0, 0, 0], ["Ir", "4c", 0.25, 0.25, 0.25], ["Pd", "4d", 0.75, 0.75, 0.75], ["Sn", "4b", 0.5, 0.5, 0.5]], "relaxed_in": "r²SCAN", "starting_structure": "a calculated one from the Alexandria database", "slab": {"atoms": 16, "thickness_A": 14.7, "surface_cell": {"a": 4.51, "b": 4.51, "gamma": 120.0}}}, "values": {"mean_surface_energy_J_per_m2": 1.11, "work_function_eV": [4.38, 3.36], "mean_tensile_surface_stress_averaged_over_directions_N_per_m": 2.0, "outer_atoms_move_out_from_slab_middle_A": [{"Pd": -0.34}, {"Mg": -0.05}]}, "ground_state": {"method": "r²SCAN", "program": "dft", "energy_above_hull_meV_per_atom": 41, "magnetic_order": "none"}, "notes_on_the_results": {"notes": ["Another cut of this face gives 1.18 J/m², as the mean of its two sides."]}, "run_times": {"this_property": ["The learned potential PET-OMat, first guess at the structure, which DFT may not use (4 atoms): 12 s on 4 vCPUs (AMD EPYC).", "The learned potential PET-OMat, screening and relaxations of candidate slabs, 3 runs (at most 112 atoms): from 29 s (1 face) to 71 s (8 faces) on 16 vCPUs, summing to 2.2 min.", "r²SCAN relaxation in a fixed cell, 4 runs (cell with vacuum, 4 steps): from 21 s (16 atoms, 64 k-points) to 2.0 min (40 atoms, 36 k-points) on 16 vCPUs (Intel Xeon), summing to 5.3 min.", "r²SCAN single point, 3 runs (cell with vacuum): from 98 s (28 atoms, 108 k-points) to 1.8 min (40 atoms, 81 k-points) on 16 vCPUs (Intel Xeon), summing to 5.2 min.", "r²SCAN single point, 5 runs: from 58 s (16 atoms, 144 k-points, cell with vacuum) to 4.3 min (8 atoms, 1,512 k-points) on 4 vCPUs (Intel Xeon), summing to 12 min.", "Together these used 4.2 vCPU-hours.", "These runs were for 4 cuts of its faces together."]}}